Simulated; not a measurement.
{"title": "Electromigration barriers: the Si adatom on Ta2Si(211)", "crystal": {"formula": "Ta2Si", "structure": "CuAl2 type", "space group": "I4/mcm (140)", "r²SCAN conventional cell's edges in Å, and its angles": [6.166, 6.166, 5.051, 90.0, 90.0, 90.0]}, "face": "An ideal cut, bare and relaxed, with no search for a reconstruction or segregation. It has Si outermost. Of this plane's 5 ideal cuts it's the lowest in r²SCAN, at the exact composition. Of the 5 densest lattice planes that were compared, this has the lowest r²SCAN surface energy, as the mean of a cut's two sides. Those cuts are all between whole layers. A face with only part of its top layer wasn't among them, and can be lower.", "method": "Plane-wave PAW DFT, in a periodic slab of 72 atoms, 8.6 Å thick, with its lowest layers held, about 15 Å of vacuum and a dipole correction, at the perfect crystal's lattice at 0 K, with no spin–orbit coupling or zero-point energy. The learned potential PET-MAD proposed the starting structures, and gives none of the values. Structures and vibrations are r²SCAN's, without spin, with 0.25 eV of Gaussian smearing and k-points about 0.24 Å⁻¹ apart. Energies are single points on an interpolated mesh that is twice as fine, extrapolated from 0.15 eV of smearing to none, each with a search for lower electronic and magnetic states at 0.42 Å⁻¹. PBEsol and RPBE take those structures, scaled to their own volumes of the crystal. The smooth cutoff's middle is 360 eV in r²SCAN and 360 eV in the others. The vibrations of the saddle of hop 4 and the saddle of hop 5 were run separately, in 13 minutes on an H100, and aren't among its listed runs.", "lab_check": "This method missed its lab check. The main method differed from 11 measured barriers of a metal's own adatom, on faces of Al, Cu, Ir, Rh and W, by 22% on average (9 too high), and gave no value for 1 more. Our limit for passing is 20%. Vacancies, formation energies and compounds' faces are unchecked.", "our_tests": "In r²SCAN, on pure metals, larger slabs moved 47 defects' easiest barriers on average by 5% of their mean size (0.29 eV at most, and 8 by over 10%), their formation energies by 10% (0.22 eV, and 22), and 39 activation energies by 4% (0.28 eV, and 7). Denser k-points moved barriers and activation energies by under 1% on average, and δD's prefactor by up to twofold. Compounds' faces weren't tested so. A search can miss a lower form or route. ", "about": "As this defect travels it carries 1 Si atom with it. A migration barrier is the highest saddle of the lowest route found on which the defect advances without end, over the lowest form that has the same atoms, which needn't lie on that route. How much it carries depends on its number too, so the activation energy adds its formation energy, with atoms taken from or given to the bulk. That is an effective energy at 300 °C, with the chemical potentials that the bulk's single defects set at the exact composition. δD is its number per area in equilibrium, with its vibrations' entropy, times its diffusion coefficient and an atom's volume, on a terrace with no steps or thermal expansion. Neither δD nor the activation energy is given where it forms for under 0.15 eV in this slab, since a face with so cheap a defect wouldn't stay as it was cut. Rates are from classical harmonic transition-state theory, with the forms in equilibrium with each other, and are poor for barriers under about 0.15 eV. All methods use r²SCAN's vibrations of all the free atoms, in which any mode under 0.7 THz counts as that, but for a saddle's unstable one. Diffusion is that of a walk on the listed hops. A hop with no prefactor of its own takes that of r²SCAN's limiting one, and a form with no vibrations of its own takes the entropy of r²SCAN's lowest. The walk's count of parallel paths can be threefold off. The temperatures stand for a working chip, an accelerated test and the hottest step in making its wiring, at zero pressure. The current's force isn't calculated here. Lengths are in Å, volumes in Å³, charges in e and moments in μB. Bader charges are rough, and are left out where the program found their basins unstable.", "search": {"about": "The potential tried the extra atom's hops, alone and in exchange with a neighbour. The defect could have at most two further misplaced atoms or empty sites, within about 5 Å, and no deeper than 1.6 Å. It sought no saddle over 7 eV. r²SCAN screened the likely hops by single points, and refined the lowest routes by climbing-image elastic bands.", "on the potential": {"forms": 11, "elastic bands": 129}, "in r²SCAN": {"single points": 17, "relaxations": 7, "elastic bands": 9}}, "supercell": [[8.8367, 7.8737, 0.0], [-6.2795, 7.8737, 0.0], [0.0, 0.0, 23.0]], "top layers of the clean face, in r²SCAN": {"Si": {"mean Bader charge": -1.05}, "Ta": {"mean Bader charge": 0.5}}, "forms, with energies over each method's lowest": [{"form": 1, "energy, eV": {"r²SCAN": 0.0, "PBEsol": 0.0, "RPBE": 0.0}, "in r²SCAN": {"parts": [{"part": "Si adatom", "height over the top": 0.91, "straight beneath": "no atom", "neighbours": {"Ta": "1 at 2.51, 1 at 2.55, 1 at 2.69, 1 at 2.70"}, "Bader charge": -0.89}], "structure": {"elements, in order": "Si9Ta21Si16Ta27", "positions": [[-0.633, 3.9188, 6.5], [0.633, 5.7386, 7.7102], [1.899, 7.5584, 8.9204], [-1.8738, 11.7925, 6.5], [5.6717, 5.7386, 7.7102], [6.9377, 7.5584, 8.9204], [3.1649, 11.7925, 6.5], [-4.4057, 5.7386, 7.7102], [-3.1397, 7.5584, 8.9204], [-4.425, 8.1702, 6.7092], [3.1524, 6.156, 7.0825], [1.8864, 3.5013, 7.1277], [-1.8544, 9.3607, 7.5009], [-0.6523, 3.9361, 9.1296], [1.8864, 1.9219, 9.5028], [-0.6204, 7.1409, 9.5481], [0.6137, 8.1702, 6.7092], [1.9116, 14.0297, 7.0825], [0.6456, 11.375, 7.1277], [3.1843, 9.3607, 7.5009], [4.3864, 3.9361, 9.1296], [0.6456, 9.7956, 9.5028], [4.4183, 7.1409, 9.5481], [5.6524, 8.1702, 6.7092], [-1.8863, 6.156, 7.0825], [5.6843, 11.375, 7.1277], [-0.6136, 1.487, 7.5009], [3.1456, 11.8098, 9.1296], [5.6843, 9.7956, 9.5028], [-5.6591, 7.1409, 9.5481], [-1.8779, 9.3699, 10.1272], [0.608, 3.323, 11.3386], [1.8588, 5.1632, 12.5402], [3.1553, 7.0257, 13.9853], [0.6504, 0.8579, 15.0488], [3.1686, 9.3748, 10.1239], [-0.6389, 11.2159, 11.3322], [0.6308, 13.0399, 12.5077], [1.9133, 14.8259, 14.0352], [-0.5839, 8.9086, 15.0448], [-0.6348, 1.4931, 10.1225], [4.409, 11.2109, 11.3425], [-3.1303, 5.1342, 12.5477], [-1.8783, 7.0425, 13.9943], [4.4639, 8.8277, 15.0694], [0.6501, 4.7163, 15.9753], [1.9286, 5.1201, 9.9095], [1.8862, 7.6027, 11.5679], [-0.6661, 5.6379, 11.9303], [3.1269, 2.8919, 11.964], [0.6384, 0.7999, 12.3371], [0.6474, 3.2122, 13.9647], [-3.1803, 9.2813, 14.2317], [0.6304, 6.6364, 14.3019], [3.0215, 4.5426, 14.718], [0.6932, 12.9949, 9.8983], [6.9187, 7.5854, 11.5937], [4.3625, 5.6249, 11.9375], [1.8659, 10.7748, 11.9712], [-0.5988, 8.7461, 12.3526], [-0.6639, 11.2399, 13.9329], [1.9012, 9.3122, 14.283], [5.6553, 6.525, 14.2695], [1.9536, 12.2695, 14.5282], [-3.1056, 5.1202, 9.9024], [-3.147, 7.5691, 11.5934], [3.1464, 13.4959, 11.9449], [-1.9141, 2.8797, 11.9641], [4.4391, 8.7389, 12.3666], [4.4591, 11.1824, 13.96], [6.9089, 9.2439, 14.2342], [-4.3905, 6.5075, 14.2794], [-1.6931, 4.5434, 14.6372]]}}}, {"form": 2, "energy, eV": {"r²SCAN": 0.47, "PBEsol": 0.35, "RPBE": 0.4}, "in r²SCAN": {"parts": [{"part": "Si adatom", "height over the top": 1.06, "straight beneath": "no atom", "neighbours": {"Si": "1 at 2.39", "Ta": "1 at 2.56, 1 at 2.61, 1 at 2.66"}}]}}, {"form": 3, "energy, eV": {"PBEsol": 0.34, "RPBE": 0.46}, "in r²SCAN": {"parts": [{"part": "Si adatom", "height over the top": 0.83, "straight beneath": "Si, 2.3 down", "neighbours": {"Si": "1 at 2.31, 1 at 2.54", "Ta": "1 at 2.68, 1 at 2.80, 1 at 3.01, 1 at 3.03"}}]}}, {"form": 4, "energy, eV": {"r²SCAN": 0.69, "PBEsol": 0.57, "RPBE": 0.59}, "in r²SCAN": {"parts": [{"part": "Si adatom", "height over the top": 1.04, "straight beneath": "no atom", "neighbours": {"Si": "1 at 2.48", "Ta": "1 at 2.55, 1 at 2.60, 1 at 2.63"}}]}}, {"form": 5, "energy, eV": {"r²SCAN": 1.47, "PBEsol": 1.25, "RPBE": 1.31}, "in r²SCAN": {"parts": [{"part": "Si adatom", "height over the top": 1.19, "straight beneath": "Ta, 4.7 down", "neighbours": {"Ta": "2 at 2.54", "Si": "1 at 2.62, 1 at 2.88"}}]}}], "hops, with energies likewise": [{"hop": 1, "from form": 1, "to form": 4, "moves": ["Si goes 2.27 Å"], "saddle, eV": {"r²SCAN": 1.17, "PBEsol": 1.01, "RPBE": 1.03}}, {"hop": 2, "from form": 2, "to form": 1, "moves": ["Si goes 2.43 Å"], "saddle, eV": {"r²SCAN": 1.34, "PBEsol": 1.18, "RPBE": 1.17}, "r²SCAN Vineyard prefactor from form 1, THz": 71.0}, {"hop": 3, "from form": 4, "to form": 2, "moves": ["Si goes 2.46 Å"], "saddle, eV": {"r²SCAN": 1.35, "PBEsol": 1.18, "RPBE": 1.19}, "r²SCAN Vineyard prefactor from form 1, THz": 15.0}, {"hop": 4, "from form": 1, "to form": 3, "moves": ["Si goes 3.43 Å"], "saddle, eV": {"r²SCAN": 1.38, "PBEsol": 1.2, "RPBE": 1.21}, "r²SCAN Vineyard prefactor from form 1, THz": 16.0}, {"hop": 5, "from form": 1, "to form": 3, "moves": ["Si goes 3.24 Å"], "saddle, eV": {"r²SCAN": 1.46, "PBEsol": 1.28, "RPBE": 1.29}, "r²SCAN Vineyard prefactor from form 1, THz": 27.0}, {"hop": 6, "from form": 5, "to form": 3, "moves": ["Si goes 1.78 Å"], "saddle, eV": {"r²SCAN": 1.47, "PBEsol": 1.24, "RPBE": 1.31}}, {"hop": 7, "from form": 5, "to form": 4, "moves": ["Si goes 3.05 Å"], "saddle, eV": {"r²SCAN": 2.13, "PBEsol": 1.92, "RPBE": 1.87}, "r²SCAN Vineyard prefactor from form 1, THz": 33.0}], "directions": {"along [-111]": {"the hops in one period of r²SCAN's route, each in some orientation and sense": [3, 2, 1], "limiting hop": {"r²SCAN": 3, "PBEsol": 2, "RPBE": 3}, "migration barrier, eV": {"r²SCAN": 1.35, "PBEsol": 1.18, "RPBE": 1.19, "spread": "0.16 eV, or 13% of their mean size"}, "rates": {"r²SCAN unstable mode, i THz": 3.5, "r²SCAN Vineyard prefactor from form 1, in the fixed cell, THz": 15.0, "prefactor in a method with another limiting hop or lowest form, from r²SCAN's vibrations of those, as used, THz": {"PBEsol": 71.0}, "log10 of the passages over one such saddle each way, per second, over the number of defects in the lowest form": {"100 °C": {"r²SCAN": -5.0, "PBEsol": -2.1, "RPBE": -2.8, "spread": 2.9}, "300 °C": {"r²SCAN": 1.3, "PBEsol": 3.4, "RPBE": 2.8, "spread": 2.1}, "400 °C": {"r²SCAN": 3.1, "PBEsol": 5.0, "RPBE": 4.3, "spread": 1.9}}}, "log10 of the defect's own diffusion coefficient at 300 °C, in cm²/s": {"r²SCAN": -13.3, "PBEsol": -11.8, "RPBE": -11.8}, "limiting saddle, in r²SCAN": {"moving atoms": [{"element": "Si", "off the straight line": 0.1, "neighbours": {"Ta": "1 at 2.47, 1 at 2.50, 1 at 3.35, 1 at 3.43", "Si": "1 at 3.30, 1 at 3.42"}, "Bader charge": -0.53}], "structure": {"elements, in order": "Si9Ta21Si16Ta27", "positions": [[-0.633, 3.9188, 6.5], [0.633, 5.7386, 7.7102], [1.899, 7.5584, 8.9204], [-1.8738, 11.7925, 6.5], [5.6717, 5.7386, 7.7102], [6.9377, 7.5584, 8.9204], [3.1649, 11.7925, 6.5], [-4.4057, 5.7386, 7.7102], [-3.1397, 7.5584, 8.9204], [-4.425, 8.1702, 6.7092], [3.1524, 6.156, 7.0825], [1.8864, 3.5013, 7.1277], [-1.8544, 9.3607, 7.5009], [-0.6523, 3.9361, 9.1296], [1.8864, 1.9219, 9.5028], [-0.6204, 7.1409, 9.5481], [0.6137, 8.1702, 6.7092], [1.9116, 14.0297, 7.0825], [0.6456, 11.375, 7.1277], [3.1843, 9.3607, 7.5009], [4.3864, 3.9361, 9.1296], [0.6456, 9.7956, 9.5028], [4.4183, 7.1409, 9.5481], [5.6524, 8.1702, 6.7092], [-1.8863, 6.156, 7.0825], [5.6843, 11.375, 7.1277], [-0.6136, 1.487, 7.5009], [3.1456, 11.8098, 9.1296], [5.6843, 9.7956, 9.5028], [-5.6591, 7.1409, 9.5481], [-1.8753, 9.366, 10.1352], [0.611, 3.3171, 11.3423], [1.8628, 5.1526, 12.4797], [3.1548, 7.0979, 14.0229], [0.6383, 0.915, 15.0685], [3.1658, 9.3733, 10.1237], [-0.6383, 11.2068, 11.3478], [0.6089, 13.0259, 12.5227], [1.9027, 14.8459, 14.0553], [-0.5727, 8.7754, 15.0679], [-0.6313, 1.4928, 10.1274], [4.4006, 11.2172, 11.3298], [-3.1629, 5.1608, 12.5102], [-1.8551, 6.9142, 14.0269], [4.4632, 8.8612, 15.0657], [3.1025, 2.7947, 16.2092], [1.9272, 5.1125, 9.8845], [1.8843, 7.5987, 11.5857], [-0.66, 5.6067, 11.9215], [3.12, 2.904, 11.9726], [0.6261, 0.8249, 12.3722], [0.6753, 3.3116, 13.9531], [-3.1607, 9.1422, 14.2298], [0.6676, 6.5144, 14.2677], [3.2354, 4.6054, 14.5363], [0.6902, 12.9887, 9.9015], [6.9199, 7.5881, 11.5895], [4.3628, 5.6579, 11.9174], [1.8695, 10.7679, 11.9697], [-0.5897, 8.6996, 12.3683], [-0.6323, 11.1541, 13.9663], [1.8552, 9.3154, 14.3079], [5.6354, 6.54, 14.2701], [1.9399, 12.2916, 14.5416], [-3.1041, 5.119, 9.894], [-3.1493, 7.5886, 11.6095], [3.1096, 13.5031, 11.9438], [-1.9273, 2.9006, 11.9675], [4.4437, 8.7476, 12.3557], [4.4412, 11.1881, 13.9329], [6.9326, 9.2707, 14.27], [-4.4213, 6.5021, 14.2717], [-1.8261, 4.3751, 14.5397]]}}}, "across [-111]": {"the hops in one period of r²SCAN's route, each in some orientation and sense": [7, 1, 5, 6], "limiting hop": {"r²SCAN": 7, "PBEsol": 7, "RPBE": 7}, "migration barrier, eV": {"r²SCAN": 2.13, "PBEsol": 1.92, "RPBE": 1.87, "spread": "0.25 eV, or 13% of their mean size"}, "rates": {"r²SCAN unstable mode, i THz": 2.6, "r²SCAN Vineyard prefactor from form 1, in the fixed cell, THz": 33.0, "log10 of the passages over one such saddle each way, per second, over the number of defects in the lowest form": {"100 °C": {"r²SCAN": -15.2, "PBEsol": -12.4, "RPBE": -11.8, "spread": 3.4}, "300 °C": {"r²SCAN": -5.2, "PBEsol": -3.3, "RPBE": -3.0, "spread": 2.2}, "400 °C": {"r²SCAN": -2.4, "PBEsol": -0.8, "RPBE": -0.5, "spread": 1.9}}}, "log10 of the defect's own diffusion coefficient at 300 °C, in cm²/s": {"r²SCAN": -19.4, "PBEsol": -17.5, "RPBE": -17.2}, "limiting saddle, in r²SCAN": {"moving atoms": [{"element": "Si", "off the straight line": 0.5, "neighbours": {"Si": "1 at 2.34", "Ta": "1 at 2.49, 1 at 3.42"}, "Bader charge": -0.07}], "structure": {"elements, in order": "Si9Ta21Si16Ta27", "positions": [[-0.633, 3.9188, 6.5], [0.633, 5.7386, 7.7102], [1.899, 7.5584, 8.9204], [-1.8738, 11.7925, 6.5], [5.6717, 5.7386, 7.7102], [6.9377, 7.5584, 8.9204], [3.1649, 11.7925, 6.5], [-4.4057, 5.7386, 7.7102], [-3.1397, 7.5584, 8.9204], [-4.425, 8.1702, 6.7092], [3.1524, 6.156, 7.0825], [1.8864, 3.5013, 7.1277], [-1.8544, 9.3607, 7.5009], [-0.6523, 3.9361, 9.1296], [1.8864, 1.9219, 9.5028], [-0.6204, 7.1409, 9.5481], [0.6137, 8.1702, 6.7092], [1.9116, 14.0297, 7.0825], [0.6456, 11.375, 7.1277], [3.1843, 9.3607, 7.5009], [4.3864, 3.9361, 9.1296], [0.6456, 9.7956, 9.5028], [4.4183, 7.1409, 9.5481], [5.6524, 8.1702, 6.7092], [-1.8863, 6.156, 7.0825], [5.6843, 11.375, 7.1277], [-0.6136, 1.487, 7.5009], [3.1456, 11.8098, 9.1296], [5.6843, 9.7956, 9.5028], [-5.6591, 7.1409, 9.5481], [-1.8747, 9.3698, 10.1177], [0.6091, 3.3294, 11.3378], [1.8705, 5.1501, 12.5225], [3.1407, 6.9765, 14.0407], [0.5035, 0.9528, 15.0866], [3.1651, 9.3666, 10.1271], [-0.6365, 11.2126, 11.3269], [0.6212, 13.037, 12.4992], [1.8976, 14.8368, 14.0576], [-0.5714, 8.8426, 15.0324], [-0.6283, 1.4928, 10.1354], [4.3986, 11.2084, 11.3389], [-3.1744, 5.1786, 12.5071], [-1.8899, 7.028, 13.9777], [4.4316, 8.8211, 15.0687], [2.231, 1.1233, 16.6501], [1.9314, 5.1193, 9.8981], [1.8827, 7.579, 11.5916], [-0.6709, 5.6225, 11.9313], [3.125, 2.8808, 11.968], [0.6334, 0.849, 12.406], [0.6221, 3.3114, 13.9351], [-3.1853, 9.3312, 14.3362], [0.6057, 6.5425, 14.2689], [3.2011, 4.4224, 14.5606], [0.6929, 12.9934, 9.8923], [6.9244, 7.5941, 11.604], [4.3564, 5.6261, 11.9315], [1.8653, 10.77, 11.9615], [-0.5912, 8.7283, 12.3307], [-0.5935, 11.189, 13.9261], [1.8865, 9.2736, 14.2606], [5.6538, 6.5224, 14.2672], [1.9667, 12.2899, 14.5105], [-3.1068, 5.1174, 9.897], [-3.1613, 7.5994, 11.5668], [3.1174, 13.5081, 11.9474], [-1.9336, 2.9061, 11.9624], [4.4243, 8.7098, 12.3723], [4.4535, 11.1846, 13.9465], [6.861, 9.2567, 14.2415], [-4.4032, 6.5572, 14.2799], [-1.8203, 4.4833, 14.5235]]}}}}, "for reference, copper's adatom on (111), calculated alike": {"migration barrier, eV": {"r²SCAN": 0.05, "PBEsol": 0.05, "RPBE": 0.05}, "activation energy, with its formation, eV": {"r²SCAN": 0.94, "PBEsol": 0.99, "RPBE": 0.75}}, "doubts": ["In r²SCAN the Ta vacancy on (211) forms for under 0.15 eV, so in equilibrium this face wouldn't stay as it was cut.", "Some of these results are doubtful; see the notes after them."], "notes_on_the_results": {"doubts": ["We chose this cut among ideal ones. ", "In r²SCAN the Si adatom on (211) forms for under 0.15 eV, so in equilibrium this face wouldn't stay as it was cut."]}, "run_times": ["r²SCAN relaxation of the crystal, and its stresses in each functional, in the DFT code (6 atoms): 77 s on 16 vCPUs (AMD EPYC).", "r²SCAN relaxation of the clean face in the DFT code (24 atoms): 41 s on 16 vCPUs (AMD EPYC).", "r²SCAN relaxation, 6 runs (72 to 73 atoms): 86 to 140 s each on 16 vCPUs (AMD EPYC 9755, Intel Xeon, Intel Xeon 6975P-C).", "r²SCAN single point, with a search for lower electronic states, in the DFT code, 4 runs (72 to 73 atoms): 735 to 3,554 s each on 16 vCPUs (AMD EPYC, Intel Xeon).", "PBEsol single point, with a search for lower electronic states, in the DFT code, 5 runs (72 to 73 atoms): 184 to 398 s each on 16 vCPUs (AMD EPYC, Intel Xeon, Intel Xeon 6975P-C).", "RPBE single point, with a search for lower electronic states, in the DFT code, 6 runs (72 to 73 atoms): 163 to 545 s each on 16 vCPUs (AMD EPYC, Intel Xeon).", "r²SCAN vibrations in the DFT code (72 atoms): 3,113 s on 16 vCPUs (AMD EPYC).", "search for forms and paths on a learned potential, 2 runs (73 atoms): 490 to 829 s each on 16 vCPUs (Intel Xeon).", "r²SCAN single points on proposed structures in the DFT code, 3 runs (73 atoms): 201 to 421 s each on 16 vCPUs (AMD EPYC, Intel Xeon).", "r²SCAN climbing-image elastic band in the DFT code, 4 runs (73 atoms): 410 to 1,905 s each on 16 vCPUs (AMD EPYC, Intel Xeon).", "r²SCAN climbing-image elastic band in the DFT code, 5 runs (73 atoms): 25 to 40 s each on one H100.", "r²SCAN relaxation, 2 runs (73 atoms): 11 to 12 s each on one H100.", "r²SCAN single point, with a search for lower electronic states, in the DFT code, 9 runs (73 atoms): 35 to 66 s each on one H100.", "PBEsol single point, with a search for lower electronic states, in the DFT code, 8 runs (73 atoms): 14 to 18 s each on one H100.", "RPBE single point, with a search for lower electronic states, in the DFT code, 7 runs (73 atoms): 16 to 21 s each on one H100.", "r²SCAN vibrations, for some of the atoms, in the DFT code, 6 runs (73 atoms): 3,309 to 6,983 s each on 16 vCPUs (AMD EPYC, Intel Xeon).", "r²SCAN vibrations, for some of the atoms, in the DFT code, 6 runs (73 atoms): 121 to 140 s each on one H100.", "r²SCAN single points on proposed structures in the DFT code (73 atoms): 8 s on one H100."]}